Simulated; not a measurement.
{"formula": "AlCr4Se8", "space_group": "F-43m", "property": "plasma frequency and Fermi velocity", "method": {"name": "r²SCAN", "program": "The DFT code and BoltzTraP2 26.3.1", "known_error": "In our tests on 28 metals, its plasma frequencies missed the measured ones by 13% in the median and were mostly too high, most of all in the magnets Fe and FeSn, at 1.7 and 2.6 times the measured."}, "notes": ["BoltzTraP2 interpolated the bands from 73 irreducible k-points. The sums over the Fermi surface are at 300 K, without spin–orbit coupling. The plasma frequency is Drude's, unscreened. All electrons are taken to have one mean free path λ, which isn't calculated. Correlations that make electrons heavier are left out.", "These are the figures of the magnetic order that is given, and can change much with that order.", "The remaining notes are on the crystal's structure and ground state.", "Without a U, r²SCAN can turn an insulating sulfide or selenide with moments into a metal, as r²SCAN did GaV₄S₈ in our tests, though most such metals had no gap in HSE06 either.", "r²SCAN can give a metal moments that are too large, or that the real one lacks, and can choose the wrong order."], "values": {"plasma_frequency_eV": 0.8, "rms_fermi_velocity_1e5_m_per_s": 0.81, "resistivity_times_mean_free_path_1e-16_ohm_m2": 70.1, "spin_polarisation_of_current_percent": 100}, "structure": {"cell": {"a": 10.41}, "sites": [["Al", "4a", 0, 0, 0], ["Cr", "16e", 0.3824, 0.3824, 0.3824], ["Se", "16e", 0.1334, 0.1334, 0.1334], ["Se", "16e", 0.6201, 0.6201, 0.6201]], "relaxed_in": "r²SCAN", "starting_structure": "a calculated one, made by putting other elements into a structure from the Materials Project or the Crystallography Open Database and relaxing it with the learned potential PET-OMat"}, "ground_state": {"method": "r²SCAN", "program": "dft", "energy_above_hull_meV_per_atom": 11, "magnetic_order": "ferromagnetic"}, "notes_on_the_results": {"notes": ["The mean plasma frequency is 0.80 eV for the majority spin and 0.01 eV for the minority spin, which add in squares. In these sums the two spins have 0.82 and 0.00 states per eV and atom. With one relaxation time, the current's spin polarisation is 100%, in favour of the majority spin.", "The remaining notes are on the crystal's structure and ground state.", "The ground state's Fermi level lies about 0.1 eV below a gap of about 0.7 eV, with 1 hole between them for every 13 atoms."]}, "run_times": {"this_property": ["r²SCAN single point with band energies, 5 runs (13 atoms, 8×8×8 k-mesh, spin-polarised): from 21 s (bands at 20 k-points) to 93 s (bands at 320 k-points) on 16 vCPUs (AMD EPYC), summing to 4.6 min.", "BoltzTraP2, band interpolation and Boltzmann transport, 3 runs (13 atoms): from 4 s (7 bands, 20 irreducible k-points) to 5 s (8 bands, 73 irreducible k-points) on 4 vCPUs (AMD EPYC), summing to 13 s.", "Together these used 74 vCPU-minutes."]}}